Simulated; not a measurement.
{"formula": "CsPbInSe3", "space_group": "Cmcm", "property": "orbital make-up of the electronic states", "method": {"name": "r²SCAN+rVV10, with Löwdin's projections of the states", "program": "our DFT code", "known_error": "In our tests on 61 crystals, our DFT code and VASP agreed within 0.05 eV on a centre and 1 point on a share nine times in ten, but another choice of orbitals often changes a share by 10 to 60% of itself, and typically moves a centre by 0.1 eV, or by 0.3 for an early metal's d and 0.7 for a metal's p."}, "notes": ["Our DFT code projects the states on free atoms' orbitals, made orthogonal by Löwdin's method, and our own script averages over energy, so counts and shares are approximate.", "A shell's centre is the mean energy of the middle 80% of its filled states, over all its element's atoms, and its marks are the means around their 10% and 90% points. Its count includes its share of the bonds, so a formally empty shell has one too.", "Energies are from the valence-band top, and states are counted down to −17 eV. A shell may have gaps between its marks, so its centre is a mean and needn't be a level. Weight in a distant band can pull a mark far out, and the centre too.", "The shares of the highest filled and the lowest empty state are means over any states that are degenerate with them. Those within 0.3 eV can differ, since a flatter band nearby can outweigh that state.", "The rest of the states lies in shells that aren't named, such as most elements' outer s, or in no orbital, as between the atoms. Most metals' empty p shells aren't projected on, so their neighbours' counts and shares take in part of that weight.", "The empty d shell of Cs isn't projected on, so the other atoms' shares take in part of that weight.", "These states are calculated without spin–orbit coupling, which would split Cs 5p, In 5p, Pb 6p and Se 4p."], "caution": "The crystal's structure or ground state is in some doubt; see the notes after the results.", "values": {"filled_shells": {"Cs 5p": {"electrons_per_atom": 6.0, "centre_eV": -8.52, "lower_mark_eV": -8.7, "upper_mark_eV": -8.3}, "Pb 6s": {"electrons_per_atom": 1.9, "centre_eV": -6.92, "lower_mark_eV": -8.9, "upper_mark_eV": -0.8}, "Pb 6p": {"electrons_per_atom": 1.6, "centre_eV": null, "lower_mark_eV": null, "upper_mark_eV": -1.6}, "In 5s": {"electrons_per_atom": 1.0, "centre_eV": -6.21, "lower_mark_eV": -12.9, "upper_mark_eV": -4.6}, "In 5p": {"electrons_per_atom": 1.6, "centre_eV": null, "lower_mark_eV": null, "upper_mark_eV": -1.9}, "Se 4p": {"electrons_per_atom": 4.7, "centre_eV": -2.09, "lower_mark_eV": -4.8, "upper_mark_eV": -0.8}}, "shares_within_0.3_eV_of_the_valence_band_top_percent": {"Se 4p": 78, "Pb 6s": 17, "Pb 6p": 1, "In 5p": 1, "the rest": 2}, "shares_within_0.3_eV_of_the_conduction_band_bottom_percent": {"Se 4p": 29, "In 5s": 29, "In 5p": 11, "Pb 6p": 1, "the rest": 30}, "shares_of_the_highest_filled_state_percent": {"Se 4p": 79, "Pb 6s": 19, "In 5p": 1, "the rest": 1}, "shares_of_the_lowest_empty_state_percent": {"In 5s": 29, "Se 4p": 25, "In 5p": 11, "the rest": 35}}, "structure": {"cell": {"a": 4.342, "b": 15.983, "c": 11.756}, "sites": [["Cs", "4c", 0, 0.2628, 0.25], ["Pb", "4a", 0, 0, 0], ["In", "4c", 0, 0.5466, 0.25], ["Se", "4c", 0, 0.9448, 0.25], ["Se", "8f", 0, 0.371, 0.5645]], "relaxed_in": "r²SCAN+rVV10", "starting_structure": "a calculated one from the Open Quantum Materials Database"}, "ground_state": {"method": "r²SCAN+rVV10", "program": "our DFT code", "energy_above_hull_meV_per_atom": 59, "magnetic_order": "none"}, "notes_on_the_results": {"notes": ["Part of Pb 6p lies far down, among the s bands, which pull its lower mark down to −11.8 eV, and can pull its centre too, which comes out at −3.57 eV, so neither is given as a value.", "Part of In 5p lies far down, among the s bands, which pull its lower mark down to −12.7 eV, and can pull its centre too, which comes out at −5.76 eV, so neither is given as a value.", "The highest energy at which Cs 5p holds most of the states is −8.26 eV, and the next band begins 0.10 eV above that.", "The remaining notes are on the crystal's structure and ground state.", "Spin–orbit coupling narrows the gap in r²SCAN+rVV10 little, if at all. In our tests on such compounds of Pb, Bi or Po, that gap was typically 20 to 30% narrower than HSE06's, which may itself be too wide."]}, "run_times": {"this_property": ["Our DFT code, r²SCAN+rVV10 single point with density of states (12 atoms, 108 k-points, 845-point k-mesh for the density of states): 75 s on 16 vCPUs (Intel Xeon)."]}}